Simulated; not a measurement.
{"material": "RuB₂ on α-Ga₂O₃(11-20)", "family": "contacts to zinc oxide and gallium oxide", "design": {"semiconductor": "alpha-Ga2O3", "face": "(11-20)", "contact": "RuB2"}, "name": "RuB₂ on α-Ga₂O₃(11-20)", "semiconductor": "alpha-Ga2O3", "semiconductor_face": "(11-20)", "contact": "RuB2", "contact_structure": "relaxed from COD 1510818", "contact_space_group": "Pmmn", "spin": "none, so any magnetic order is left out", "terminating_element": null, "segregated_element": null, "method": "Periodic cells of alternating semiconductor and contact, each with two interfaces and its own orientation of the contact, which takes the strain. The learned potential PET-MAD chose each cell's endings and arrangement. Our DFT code then relaxed all but the semiconductor's middle in r²SCAN (PAW, 480 eV). A barrier joins r²SCAN's Fermi level to the bulk's HSE06 band edges through the electrostatic potential in that middle, with spin–orbit coupling in the valence edge. It and the interface energy are means of the cell's two interfaces. The interface energy is against the bulk semiconductor and the strained contact, whose strain energy is the learned potential's, at the chemical potentials given, which are in the middle of any range that is left free, and against the pure element for any added atoms. That with no reservoir has each cell at the potentials that favour it least, of those that the two crystals allow. A relaxation has settled once its forces are under 0.12 eV/Å and the next step promises under 0.03 eV, or once they are under 0.35 eV/Å and two steps have gained under 0.03 eV.", "check_against_measurements": {"summary": "This method failed its comparison with measurements on such contacts. Against published electron barriers of 28 contacts on ZnO and β-Ga₂O₃, it was 0.57 eV off (root mean square), and 0.28 eV too low on average. The difference between two contacts was 0.75 eV off, which is worse than the 0.25 eV of predicting none, as it makes barriers vary with the metal far more than measured ones do. Compounds and interface energies are unchecked. That comparison came before the search was made to favour stoichiometric faces, and a rerun of most of its cases was still worse than predicting none. The calculated gaps of ZnO and β-Ga₂O₃ are only 2.50 and 4.19 eV, against a measured 3.35 (as quoted in Allen's thesis, University of Canterbury, 2008) and 4.88 (as quoted by Mock et al., Physical Review B 96, 245205, 2017), so hole barriers are probably too low. So these values are this method's, and aren't known to be a real contact's.", "properties": {}}, "notes": ["with one cell, the barrier is that of the arrangement found, and another search could give a different one", "every interface is clean and at 0 K; the search lets the outer 3 to 4 Å of each crystal mix, which for a reactive metal can take up most or all of the contact, as that may be only 11 Å thick", "the search is short and can miss the lowest arrangement, and the barriers have no image lowering or band bending", "the k-mesh is shifted to leave out the zone's centre, so states at a band's very edge aren't sampled; a negative barrier means that the Fermi level lies in the band, and its size is rough", "VASP supplied the band edges' small steps from the k-mesh to the true extrema, and the spin–orbit shift", "in choosing the cells, any more or less O than a stoichiometric face has was priced at whichever end of the semiconductor's range of chemical potentials favours it least"], "caution": "Some of these results are doubtful; see the notes after them.", "electron_barrier_eV": 0.56, "hole_barrier_eV": 4.07, "hse06_band_gap_eV": 4.62, "interface_energy_J_per_m2": 0.95, "interface_energy_with_no_reservoir_J_per_m2": 2.12, "values_are": "means over the cells", "cells_without_a_result": 0, "barrier_standard_error_eV": 0.53, "barrier_standard_error_is": "from the difference between a cell's two interfaces", "chemical_potentials_against_the_elements_eV": {"Ga": -2.59, "O": -1.72, "Ru": -0.47, "B": -0.23}, "cells": [{"contact_face": "(001)", "contact_strains_percent": [0.3, -3.5], "area_angstrom2": 38.7, "formula": "B34Ga36O57Ru18", "electron_barrier_eV": 0.56, "hole_barrier_eV": 4.07, "interface_energy_J_per_m2": 0.95, "rough_electron_barriers_at_the_semiconductors_upper_and_lower_faces_from_the_field_in_its_middle_eV": [1.09, 0.02], "k_mesh": [6, 4, 1], "largest_force_eV_per_angstrom": 0.057, "relaxation_settled": true, "thickest_mixed_layer_angstrom": 0.0, "contact_atoms": 52, "contact_atoms_over_3.6_angstrom_from_the_semiconductors": 32, "structure_from_the_learned_potential": {"lattice_angstrom": [[5.325, 0.0, 0.0], [0.659, 7.264, 0.0], [-0.675, -2.191, 35.64]], "species": ["B", "B", "B", "B", "B", "B", "Ru", "Ru", "Ru", "Ru", "Ru", "Ru", "B", "B", "B", "B", "B", "B", "O", "O", "O", "O", "O", "O", "Ga", "Ga", "Ga", "Ga", "O", "O", "O", "O", "O", "O", "Ga", "Ga", "Ga", "Ga", "O", "O", "O", "O", "O", "O", "Ga", "Ga", "Ga", "Ga", "O", "O", "O", "O", "O", "O", "Ga", "Ga", "Ga", "Ga", "O", "O", "O", "O", "O", "O", "Ga", "Ga", "Ga", "Ga", "O", "O", "O", "O", "O", "O", "Ga", "Ga", "Ga", "Ga", "O", "O", "O", "O", "O", "O", "Ga", "Ga", "Ga", "Ga", "O", "O", "O", "O", "O", "O", "Ga", "Ga", "Ga", "Ga", "O", "O", "O", "O", "O", "O", "Ga", "Ga", "Ga", "Ga", "O", "O", "O", "B", "B", "B", "B", "Ru", "Ru", "Ru", "Ru", "Ru", "Ru", "B", "B", "B", "B", "B", "B", "B", "B", "B", "B", "B", "B", "Ru", "Ru", "Ru", "Ru", "Ru", "Ru", "B", "B", "B", "B", "B", "B"], "cartesian_positions_angstrom": [[5.076, 4.974, -14.453], [1.25, 5.926, -14.454], [4.383, 1.098, -14.431], [1.281, 2.539, -14.429], [2.77, 3.5, -14.403], [2.894, 0.137, -14.404], [0.975, 0.58, -13.556], [4.69, 3.058, -13.553], [3.164, 5.451, -13.534], [5.829, 5.45, -12.447], [1.968, 2.976, -12.439], [3.7, 0.657, -12.438], [4.137, 4.421, -11.602], [2.196, 6.463, -11.596], [5.497, 1.813, -11.538], [2.834, 1.814, -11.01], [1.248, 4.213, -10.98], [5.086, 6.684, -10.981], [3.828, 4.239, -10.34], [2.493, 6.655, -10.334], [5.494, 1.816, -10.181], [2.83, 1.815, -9.659], [1.181, 4.26, -9.61], [5.138, 6.634, -9.61], [4.592, 4.651, -8.724], [1.727, 6.244, -8.718], [1.339, 2.517, -8.717], [4.32, 1.113, -8.715], [0.858, 0.713, -7.95], [4.8, 2.918, -7.952], [3.161, 5.446, -7.782], [0.498, 5.446, -7.332], [2.133, 2.931, -7.031], [3.525, 0.7, -7.031], [4.352, 6.215, -6.242], [1.965, 4.679, -6.239], [1.636, 1.05, -6.21], [4.02, 2.582, -6.212], [3.882, 4.36, -5.512], [2.434, 6.535, -5.512], [5.49, 1.816, -5.269], [2.828, 1.815, -4.751], [1.198, 4.339, -4.532], [5.117, 6.556, -4.533], [1.357, 2.582, -3.738], [4.298, 1.05, -3.738], [4.627, 4.682, -3.738], [1.687, 6.214, -3.738], [0.873, 0.713, -2.982], [4.781, 2.919, -2.982], [3.157, 5.448, -2.76], [5.819, 5.448, -2.225], [3.536, 0.713, -2.003], [2.119, 2.919, -2.003], [4.349, 6.214, -1.246], [1.965, 4.682, -1.246], [1.635, 1.05, -1.246], [4.019, 2.582, -1.246], [3.865, 4.345, -0.489], [2.449, 6.551, -0.489], [5.49, 1.816, -0.267], [2.827, 1.816, 0.267], [1.203, 4.345, 0.489], [5.111, 6.551, 0.489], [1.357, 2.582, 1.246], [4.298, 1.05, 1.246], [4.627, 4.682, 1.246], [1.687, 6.214, 1.246], [0.873, 0.713, 2.003], [4.781, 2.919, 2.003], [3.157, 5.448, 2.225], [0.494, 5.448, 2.76], [3.536, 0.713, 2.982], [2.119, 2.919, 2.982], [4.349, 6.214, 3.738], [1.965, 4.682, 3.738], [1.635, 1.05, 3.738], [4.019, 2.582, 3.738], [3.868, 4.343, 4.504], [2.453, 6.555, 4.514], [5.49, 1.811, 4.738], [2.823, 1.816, 5.27], [1.215, 4.343, 5.504], [5.113, 6.543, 5.501], [4.301, 1.058, 6.217], [4.646, 4.668, 6.212], [1.359, 2.564, 6.247], [1.693, 6.239, 6.235], [4.781, 2.923, 6.999], [0.86, 0.721, 7.047], [3.173, 5.453, 7.22], [0.53, 5.459, 7.782], [3.5, 0.738, 7.965], [2.097, 2.907, 8.022], [4.359, 6.263, 8.644], [4.013, 2.524, 8.707], [2.014, 4.683, 8.7], [1.56, 1.112, 8.835], [3.91, 4.324, 9.411], [2.53, 6.573, 9.533], [5.374, 1.755, 9.769], [2.817, 1.87, 10.345], [5.223, 6.504, 10.431], [1.391, 4.355, 10.545], [4.853, 4.623, 10.944], [1.731, 6.2, 11.211], [4.256, 0.992, 11.231], [1.788, 2.708, 11.76], [1.16, 0.721, 11.955], [4.988, 3.112, 12.002], [3.568, 5.561, 12.122], [4.232, 2.7, 13.054], [4.429, 6.209, 13.14], [2.68, 4.994, 13.149], [0.654, 0.416, 13.182], [4.06, 0.809, 13.957], [0.945, 5.721, 13.996], [2.537, 3.242, 14.055], [3.603, 5.661, 15.226], [1.347, 0.83, 15.242], [5.139, 3.241, 15.264], [4.768, 1.295, 16.032], [3.288, 0.365, 16.031], [1.668, 6.154, 16.035], [5.525, 5.188, 16.038], [1.746, 2.773, 16.06], [3.228, 3.72, 16.07], [4.395, 2.765, 17.159], [0.619, 0.348, 17.161], [2.841, 5.189, 17.165], [2.136, 1.323, 17.158], [4.354, 6.165, 17.151], [0.595, 3.74, 17.15], [4.04, 0.831, 18.043], [0.938, 5.676, 18.042], [2.494, 3.256, 18.06], [1.371, 0.837, 19.245], [3.601, 5.682, 19.243], [5.151, 3.259, 19.228], [4.778, 1.323, 20.134], [1.697, 6.156, 20.142], [3.239, 3.746, 20.144], [3.276, 0.362, 20.143], [5.519, 5.194, 20.134], [1.738, 2.772, 20.145]]}, "structure_relaxed_in_r2scan": {"lattice_angstrom": [[5.325, 0.0, 0.0], [0.659, 7.264, 0.0], [-0.666, -2.197, 35.704]], "species": ["B", "B", "B", "B", "B", "B", "Ru", "Ru", "Ru", "Ru", "Ru", "Ru", "B", "B", "B", "B", "B", "B", "O", "O", "O", "O", "O", "O", "Ga", "Ga", "Ga", "Ga", "O", "O", "O", "O", "O", "O", "Ga", "Ga", "Ga", "Ga", "O", "O", "O", "O", "O", "O", "Ga", "Ga", "Ga", "Ga", "O", "O", "O", "O", "O", "O", "Ga", "Ga", "Ga", "Ga", "O", "O", "O", "O", "O", "O", "Ga", "Ga", "Ga", "Ga", "O", "O", "O", "O", "O", "O", "Ga", "Ga", "Ga", "Ga", "O", "O", "O", "O", "O", "O", "Ga", "Ga", "Ga", "Ga", "O", "O", "O", "O", "O", "O", "Ga", "Ga", "Ga", "Ga", "O", "O", "O", "O", "O", "O", "Ga", "Ga", "Ga", "Ga", "O", "O", "O", "B", "B", "B", "B", "Ru", "Ru", "Ru", "Ru", "Ru", "Ru", "B", "B", "B", "B", "B", "B", "B", "B", "B", "B", "B", "B", "Ru", "Ru", "Ru", "Ru", "Ru", "Ru", "B", "B", "B", "B", "B", "B"], "cartesian_positions_angstrom": [[5.078, 4.967, -14.501], [1.242, 5.93, -14.501], [4.334, 1.079, -14.516], [1.326, 2.554, -14.514], [2.772, 3.479, -14.45], [2.888, 0.154, -14.452], [0.93, 0.639, -13.662], [4.73, 2.993, -13.659], [3.16, 5.449, -13.564], [5.822, 5.448, -12.458], [1.926, 2.928, -12.441], [3.733, 0.705, -12.442], [4.233, 4.583, -11.536], [2.086, 6.314, -11.536], [5.49, 1.817, -11.488], [2.828, 1.815, -10.979], [1.231, 4.171, -10.967], [5.085, 6.725, -10.967], [3.816, 4.249, -10.341], [2.501, 6.647, -10.34], [5.49, 1.816, -10.117], [2.828, 1.816, -9.612], [1.163, 4.269, -9.571], [5.153, 6.627, -9.572], [4.598, 4.65, -8.729], [1.717, 6.246, -8.729], [1.34, 2.519, -8.715], [4.316, 1.113, -8.715], [0.86, 0.704, -7.917], [4.796, 2.929, -7.917], [3.158, 5.448, -7.763], [0.495, 5.448, -7.287], [2.121, 2.925, -6.995], [3.535, 0.707, -6.995], [4.355, 6.213, -6.244], [1.96, 4.683, -6.244], [1.638, 1.049, -6.213], [4.018, 2.584, -6.213], [3.872, 4.356, -5.482], [2.442, 6.54, -5.482], [5.49, 1.816, -5.24], [2.827, 1.816, -4.721], [1.201, 4.345, -4.51], [5.114, 6.551, -4.51], [1.357, 2.582, -3.738], [4.298, 1.05, -3.738], [4.627, 4.682, -3.738], [1.687, 6.214, -3.738], [0.873, 0.713, -2.982], [4.781, 2.919, -2.982], [3.157, 5.448, -2.76], [5.819, 5.448, -2.225], [3.536, 0.713, -2.003], [2.119, 2.919, -2.003], [4.349, 6.214, -1.246], [1.965, 4.682, -1.246], [1.635, 1.05, -1.246], [4.019, 2.582, -1.246], [3.865, 4.345, -0.489], [2.449, 6.551, -0.489], [5.49, 1.816, -0.267], [2.827, 1.816, 0.267], [1.203, 4.345, 0.489], [5.111, 6.551, 0.489], [1.357, 2.582, 1.246], [4.298, 1.05, 1.246], [4.627, 4.682, 1.246], [1.687, 6.214, 1.246], [0.873, 0.713, 2.003], [4.781, 2.919, 2.003], [3.157, 5.448, 2.225], [0.494, 5.448, 2.76], [3.536, 0.713, 2.982], [2.119, 2.919, 2.982], [4.349, 6.214, 3.738], [1.965, 4.682, 3.738], [1.635, 1.05, 3.738], [4.019, 2.582, 3.738], [3.869, 4.347, 4.485], [2.45, 6.551, 4.491], [5.487, 1.809, 4.707], [2.821, 1.813, 5.241], [1.211, 4.335, 5.475], [5.117, 6.55, 5.469], [4.301, 1.058, 6.215], [4.649, 4.669, 6.218], [1.358, 2.562, 6.251], [1.692, 6.24, 6.235], [4.775, 2.915, 6.97], [0.863, 0.724, 7.02], [3.172, 5.461, 7.187], [0.526, 5.46, 7.735], [3.491, 0.73, 7.924], [2.093, 2.917, 7.986], [4.357, 6.274, 8.644], [4.003, 2.509, 8.706], [2.018, 4.691, 8.692], [1.554, 1.106, 8.85], [3.922, 4.324, 9.364], [2.524, 6.56, 9.519], [5.368, 1.745, 9.736], [2.826, 1.866, 10.277], [5.227, 6.503, 10.377], [1.39, 4.332, 10.48], [4.872, 4.62, 10.895], [1.71, 6.193, 11.252], [4.237, 0.974, 11.265], [1.804, 2.725, 11.734], [1.181, 0.764, 11.918], [4.989, 3.116, 11.955], [3.628, 5.557, 12.081], [4.225, 2.724, 13.027], [4.47, 6.213, 13.102], [2.711, 4.977, 13.08], [0.71, 0.451, 13.177], [4.085, 0.827, 13.97], [0.998, 5.743, 13.976], [2.555, 3.259, 14.077], [3.643, 5.652, 15.156], [1.332, 0.853, 15.199], [5.143, 3.232, 15.216], [4.756, 1.295, 16.031], [3.278, 0.368, 16.012], [1.695, 6.153, 16.02], [5.557, 5.181, 16.012], [1.754, 2.771, 16.061], [3.233, 3.723, 16.071], [4.395, 2.761, 17.151], [0.619, 0.345, 17.151], [2.853, 5.191, 17.141], [2.141, 1.319, 17.143], [4.37, 6.161, 17.132], [0.597, 3.738, 17.141], [4.04, 0.822, 18.042], [0.947, 5.676, 18.032], [2.494, 3.259, 18.065], [1.384, 0.841, 19.2], [3.599, 5.661, 19.196], [5.157, 3.251, 19.207], [4.802, 1.318, 20.112], [1.707, 6.152, 20.115], [3.247, 3.742, 20.149], [3.278, 0.351, 20.119], [5.508, 5.184, 20.109], [1.739, 2.76, 20.15]]}}], "notes_on_the_results": {"notes": ["at electron barriers under 0.27 eV the Fermi level is inside r²SCAN's own conduction band, whose electrons may hold the barrier up", "the search could add or remove atoms at the chemical potentials given, as if from a reservoir, and the interface energy includes what that gained; had the two crystals been their only source, with pure elements left over, the same cells would give 2.12 J/m², or less if those elements reacted in turn"]}, "run_times": ["structure search with the learned potential PET-MAD (145 atoms): 785 s on 16 vCPUs (AMD EPYC).", "r²SCAN relaxation in our DFT code (145 atoms): 898 s on 16 vCPUs (Intel Xeon).", "r²SCAN single point in our DFT code (145 atoms): 847 s on 16 vCPUs (Intel Xeon)."]}